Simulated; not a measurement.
{"formula": "Cu2MgSiSe4", "space_group": "I-42m", "property": "Seebeck coefficient against doping and temperature", "of": {"carriers": "holes"}, "method": {"name": "Boltzmann equation at a constant relaxation time, on HSE06's bands with spin–orbit coupling", "program": "The DFT code and BoltzTraP2 26.3.1", "known_error": "In our only tests with gaps over 1 eV in r²SCAN, on three oxides and TiCoSb, whose gaps reach 2.2 eV, it fell short of all 14 measured coefficients, typically by a third. Our tests had bands that were fitted to HSE06's levels at fewer k-points."}, "notes": ["Each mass is that of one parabolic band with as many holes and the same conductivity or Seebeck coefficient.", "The values without an axis are for grains of all orientations side by side.", "While one sign of carrier conducts, the coefficient depends on how the relaxation time changes with energy, and not on its length. The second set of values has scattering in proportion to the density of states, which in doped crystals missed measurements by more, nearly always falling short, and sometimes had the wrong sign.", "Doping only moves the Fermi level in the static crystal's bands, which is crude at 10²¹ per cm³. Phonon drag and polarons are left out, and whether the crystal can be so doped or so heated isn't calculated.", "The remaining notes are on the crystal's structure and ground state.", "r²SCAN puts Cu's and Ag's filled d levels too high, so such a compound's gap is typically 0.6 to 1.1 eV too narrow, and can close."], "values": {"net_doping_per_cm3": [1e+18, 1e+19, 1e+20, 1e+21], "seebeck_coefficient_microvolt_per_K": {"300 K": [509, 319, 159, 66], "600 K": [649, 452, 266, 130], "900 K": [734, 536, 343, 178]}, "seebeck_coefficient_with_scattering_by_density_of_states_microvolt_per_K": {"300 K": [398, 212, 85, 18], "600 K": [534, 338, 163, 42], "900 K": [614, 416, 227, 77]}, "seebeck_coefficient_by_axis_microvolt_per_K": {"a": {"300 K": [509, 319, 160, 66], "600 K": [651, 454, 268, 134], "900 K": [738, 540, 347, 183]}, "c": {"300 K": [511, 319, 157, 64], "600 K": [645, 448, 262, 120], "900 K": [723, 525, 332, 164]}}, "conductivity_over_relaxation_time_1e18_per_ohm_m_s": {"300 K": [0.033, 0.32, 3.1, 28], "600 K": [0.03, 0.3, 2.9, 26], "900 K": [0.027, 0.27, 2.6, 24]}, "conductivity_over_relaxation_time_by_axis_1e18_per_ohm_m_s": {"a": {"300 K": [0.034, 0.34, 3.3, 29], "600 K": [0.031, 0.31, 3.1, 28], "900 K": [0.028, 0.28, 2.8, 26]}, "c": {"300 K": [0.03, 0.29, 2.8, 25], "600 K": [0.027, 0.27, 2.6, 23], "900 K": [0.023, 0.23, 2.3, 20]}}, "fermi_level_below_the_valence_band_top_eV": {"300 K": [-0.07, -0.01, 0.07, 0.23], "600 K": [-0.23, -0.11, 0.02, 0.21], "900 K": [-0.42, -0.24, -0.06, 0.17]}, "conductivity_mass_in_electron_masses": {"300 K": [0.86, 0.87, 0.91, 1.0], "600 K": [0.95, 0.95, 0.97, 1.1], "900 K": [1.1, 1.1, 1.1, 1.2]}, "seebeck_mass_in_electron_masses": {"300 K": [1.1, 1.2, 1.4, 2.2], "600 K": [1.7, 1.7, 1.8, 2.5], "900 K": [2.1, 2.1, 2.2, 2.6]}, "highest_power_factor_over_relaxation_time_1e10_W_per_m_K2_s": {"300 K": 12, "600 K": 44, "900 K": 76}, "doping_at_that_power_factor_per_cm3": {"300 K": 1e+21, "600 K": 1e+21, "900 K": 1e+21}, "seebeck_coefficient_at_that_power_factor_microvolt_per_K": {"300 K": 66, "600 K": 130, "900 K": 178}, "with_a_coefficient_of_at_least_100_microvolt_per_K": {"highest_power_factor_over_relaxation_time_1e10_W_per_m_K2_s": {"300 K": 9.7}, "doping_at_that_power_factor_per_cm3": {"300 K": 3e+20}, "seebeck_coefficient_at_that_power_factor_microvolt_per_K": {"300 K": 101}}, "gap_of_these_bands_eV": 1.95}, "structure": {"cell": {"a": 5.681, "c": 10.869}, "sites": [["Cu", "4d", 0, 0.5, 0.25], ["Mg", "2a", 0, 0, 0], ["Si", "2b", 0, 0, 0.5], ["Se", "8i", 0.228, 0.228, 0.3718]], "relaxed_in": "r²SCAN", "starting_structure": "a calculated one from the Open Quantum Materials Database"}, "ground_state": {"method": "r²SCAN", "program": "dft", "energy_above_hull_meV_per_atom": 15, "magnetic_order": "none"}, "notes_on_the_results": {"notes": ["HSE06's levels were calculated at every k-point. A rough fit to them, from r²SCAN's bands, served only to choose the first of those k-points.", "The bands have a gap of 1.95 eV, against a gap of 1.21 eV in r²SCAN with spin–orbit coupling.", "Within 0.3 eV of their top, the valence bands have maxima at Γ (one valley), at Γ (one valley, 0.06 eV lower) and at Γ (one valley, 0.27 eV lower).", "The sums count the calculated bands' states within 1.2 eV of the band edges, with BoltzTraP2's limit on the Fermi function's argument (fd._FD_XMAX) set to 60. For the second set, our script finds the mean squared velocity at each energy in bins of 0.005 meV, on up to eight randomly shifted k-meshes.", "BoltzTraP2 interpolated the bands from 152 k-points that symmetry leaves distinct, and misses further points near the edges by about 3 meV. As a check, the sums were repeated with those further points in the interpolation, with other random shifts. That changes the given tables of Seebeck coefficients and conductivities by 2% or less, with a coefficient's size taken as at least 86 μV/K and at most 500.", "The highest power factor is sought among the dopings of 10¹⁷ to 10²¹ per cm³ that give the coefficient the carriers' own sign, and leave the Fermi level within 0.5 eV of the gap. At 300, 600 and 900 K it is still rising at one of those limits. At 300 K its coefficient is under 100 μV/K in size, so the carriers' own conduction of heat would leave a poor thermoelectric."]}, "run_times": {"this_property": ["r²SCAN+SOC single point with band energies, 4 runs (8 atoms, 75 k-points): from 13 s (bands at 22 k-points) to 27 s (bands at 97 k-points) on 16 vCPUs (AMD EPYC), summing to 68 s.", "r²SCAN+SOC single point with band energies, 2 runs (8 atoms, 75 k-points): 17 s (bands at 3 k-points) and 23 s (bands at 6 k-points) on 4 vCPUs (AMD EPYC).", "Gaussian-process model of a hybrid's correction to the bands, 4 runs: 1 to 2 s each on 4 vCPUs (AMD EPYC), summing to 7 s.", "HSE06+SOC single point with band energies, 3 runs (8 atoms, 3×3×3 k-mesh, light settings): from 84 s (bands at 12 k-points) to 1.9 min (bands at 18 k-points) on 16 vCPUs (AMD EPYC), summing to 4.9 min.", "HSE06+SOC single point with band energies, 3 runs (8 atoms, 3×3×3 k-mesh, light settings): from 8.6 min (bands at 20 k-points) to 17 min (bands at 81 k-points) on 16 vCPUs (Intel Xeon), summing to 40 min.", "BoltzTraP2, band interpolation and Boltzmann transport, 2 runs (8 atoms, 12 bands): 44 s (180 irreducible k-points) and 45 s (152 irreducible k-points) on 4 vCPUs (AMD EPYC).", "BoltzTraP2, band interpolation and search for valleys (8 atoms, 12 bands, 152 irreducible k-points): 14 s on 4 vCPUs (AMD EPYC).", "Together these used 12 vCPU-hours."]}}